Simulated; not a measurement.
{"formula": "Ti5Mn4Ir", "space_group": "P4/mmm", "property": "relaxed structure and formation energy", "method": {"name": "r²SCAN", "program": "dft", "known_error": "On magnetic metals in our tests, it missed measured formation enthalpies by 0.08 eV per atom and volumes by 2% on average. Its competing phases and elements may have used any of our builds. Put on one zero, their energies agreed within 0.13 meV per atom in nine of ten, but about one magnetic run in fifty ended in another state."}, "notes": ["A learned potential took the relaxation's first steps, and DFT finished it. No distortion of lower symmetry was looked for, except any that an order of spins or orbitals brings, so the crystal may be unstable against one.", "The values with spin–orbit coupling rest on a further run, with no atom moved and the spins started along c. All the others leave it out.", "The hull is built from a list of measured and predicted phases of these elements, in the same method. Most of those were relaxed by a learned potential and then loosely by DFT, which in a few left the potential's cell as it was.", "In our tests the cohesive energies of 22 transition metals missed by 0.4 eV per atom on average, and a compound carries its elements' errors in proportion.", "The states at the Fermi level are averaged over about 0.1 eV.", "A label such as Ti1 counts that element's sites, in the structure's order.", "The formation energy is relative to ω-Ti (lower in r²SCAN than its usual form), antiferromagnetic δ-Mn (lower in r²SCAN than its usual form) and fcc Ir.", "Our list of phases has no other structure of this formula, so none was compared.", "r²SCAN can give a metal moments that are too large, or that the real one lacks, and can choose the wrong order."], "caution": "Some of these results are doubtful; see the notes after them.", "structure": {"cell": {"a": 3.011, "c": 15.172}, "sites": [["Ti", "1a", 0, 0, 0], ["Ti", "2g", 0, 0, 0.2035], ["Ti", "2g", 0, 0, 0.3926], ["Mn", "2h", 0.5, 0.5, 0.0994], ["Mn", "2h", 0.5, 0.5, 0.2992], ["Ir", "1d", 0.5, 0.5, 0.5]], "relaxed_in": "r²SCAN", "before_relaxation": {"source": "a calculated one from the Alexandria database", "space_group": "P4/mmm", "cell": {"a": 3.001, "c": 15.129}, "sites": [["Ti", "1a", 0, 0, 0], ["Ti", "2g", 0, 0, 0.1981], ["Ti", "2g", 0, 0, 0.3904], ["Mn", "2h", 0.5, 0.5, 0.0981], ["Mn", "2h", 0.5, 0.5, 0.2969], ["Ir", "1d", 0.5, 0.5, 0.5]]}}, "values": {"formation_energy_eV_per_atom": -0.335, "energy_above_hull_meV_per_atom": 16, "cohesive_energy_eV_per_atom": 4.68, "band_gap_eV": 0.0, "states_at_fermi_level_per_eV_per_atom": 0.67, "unenhanced_sommerfeld_coefficient_mJ_per_K2_per_mol_of_atoms": 1.58, "density_g_per_cm3": 7.86, "volume_Å3_per_atom": 13.76, "magnetic_order": "antiferromagnetic", "kind_of_order_is_decided_in_this_method": false, "net_moment_μB_per_formula_unit": 0.0, "formation_energy_with_spin_orbit_eV_per_atom": -0.335, "band_gap_with_spin_orbit_eV": 0.0, "states_at_fermi_level_with_spin_orbit_per_eV_per_atom": 0.67, "dimensions_of_bonding": 3, "is_polar": false, "nearest_neighbours_Å": {"Ti–Mn": 2.56, "Ti–Ir": 2.68}, "neighbours": {"Ti1": "8 Mn at 2.61 Å and 6 Ti (4 at 3.01 and 2 at 3.09 Å)", "Ti2": "8 Mn (4 at 2.58 and 4 at 2.65 Å) and 6 Ti (1 at 2.87, 4 at 3.01 and 1 at 3.09 Å)", "Ti3": "4 Mn at 2.56 Å, 4 Ir at 2.68 Å and 6 Ti (1 at 2.87, 4 at 3.01 and 1 at 3.26 Å)", "Mn1": "8 Ti (4 at 2.61 and 4 at 2.65 Å) and 6 Mn (4 at 3.01, 1 at 3.02 and 1 at 3.03 Å)", "Mn2": "8 Ti (4 at 2.56 and 4 at 2.58 Å), 5 Mn (4 at 3.01 and 1 at 3.03 Å) and 1 Ir at 3.05 Å", "Ir": "8 Ti at 2.68 Å, 4 Ir at 3.01 Å and 2 Mn at 3.05 Å"}, "lowest_mixture_of_other_formulas": [{"formula": "Ti6Mn5Ir", "space_group": "Immm", "share_of_atoms": 0.9, "formation_energy_eV_per_atom": -0.314, "structure_is_from": "Alexandria"}, {"formula": "Ti2MnIr", "space_group": "Fm-3m", "share_of_atoms": 0.1, "formation_energy_eV_per_atom": -0.682, "structure_is_from": "the Materials Project"}], "energy_above_that_mixture_meV_per_atom": 16}, "notes_on_the_results": {"notes": ["The magnetic order is undecided, since the lowest states are too close to rank with confidence."]}, "run_times": {"relaxation_and_ground_state": ["The learned potential PET-OMat, first guess at the structure, which DFT may not use (10 atoms): 9 s on 4 vCPUs (AMD EPYC).", "r²SCAN single point, 4 runs (10 atoms, spin-polarised): from 17 s (64 k-points) to 75 s (392 k-points, light settings) on 4 vCPUs (AMD EPYC), summing to 3.5 min.", "r²SCAN single point, 6 runs (20 atoms, spin-polarised, light settings): from 32 s (196 k-points) to 3.2 min (200 k-points) on 16 vCPUs (AMD EPYC), summing to 6.8 min.", "r²SCAN relaxation, 3 runs (spin-polarised): from 19 s (10 atoms, 324 k-points, 7 steps) to 50 s (20 atoms, 140 k-points, 7 steps) on 16 vCPUs (AMD EPYC), summing to 1.7 min.", "r²SCAN single point, 17 runs (10 atoms, light settings): from 11 s (324 k-points) to 54 s (324 k-points, spin-polarised) on 4 vCPUs (AMD EPYC), summing to 7.8 min.", "r²SCAN single point, 19 runs (spin-polarised): from 14 s (20 atoms, 162 k-points, light settings) to 50 s (20 atoms, 200 k-points, light settings) on 16 vCPUs, summing to 9.8 min.", "r²SCAN single point with band energies (20 atoms, 338 k-points, bands at 126 k-points, spin-polarised): 60 s on 16 vCPUs (AMD EPYC).", "r²SCAN single point with density of states (20 atoms, 98 k-points, 784-point k-mesh for the density of states, spin-polarised): 30 s on 16 vCPUs (AMD EPYC).", "r²SCAN+SOC single point with density of states (20 atoms, 98 k-points, 784-point k-mesh for the density of states): 2.1 min on 16 vCPUs (AMD EPYC).", "Together these used 6.6 vCPU-hours."]}}